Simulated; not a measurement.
{"formula": "BaCo2Si2O7", "space_group": "C2/c", "property": "Bader charges", "method": {"name": "r²SCAN+U (U = 2.3 eV on Co), with Bader's analysis of the density", "program": "our DFT code", "known_error": "In our tests on over 100 crystals, our DFT code's and VASP's mean charges of an element differed by 0.01 e in the median, and by about 0.3 e at most, in perchlorates, where our DFT code's match a calculation with all the electrons."}, "notes": ["Sites are numbered by element in the order of the structure's list, and are given only where an element's atoms differ by 0.05 e or more.", "A Bader charge is not an oxidation state: in a salt it's usually smaller, and in an alloy it also counts how the atoms share the space.", "Our own script averages the atoms' charges, and gives any maximum of the density on a bond between two like atoms of a non-metal or metalloid to those atoms.", "The remaining notes are on the crystal's structure and ground state.", "In our tests on oxides, the gap in r²SCAN with a U missed measured ones by 0.5 eV on average, and was about as often too wide as too narrow.", "r²SCAN+U can choose the wrong magnetic order, or give one to a crystal that really has none."], "values": {"mean_charges_e": {"Ba": 1.68, "Co": 1.39, "Si": 3.31, "O": -1.58}, "charges_of_unlike_sites_e": {"O1": -1.54, "O2": -1.54, "O3": -1.69, "O4": -1.58, "O5": -1.59, "O6": -1.56, "O7": -1.57}, "mean_basin_volumes_Å3": {"Ba": 24.6, "Co": 10.7, "Si": 2.8, "O": 15.4}}, "structure": {"cell": {"a": 7.246, "b": 12.814, "c": 13.745, "beta": 90.22}, "sites": [["Ba", "8f", 0.1982, 0.0185, 0.1222], ["Co", "4e", 0, 0.229, 0.25], ["Co", "4e", 0, 0.7728, 0.25], ["Co", "8f", 0.0315, 0.2294, 0.5105], ["Si", "8f", 0.1765, 0.3938, 0.6186], ["Si", "8f", 0.2097, 0.3773, 0.134], ["O", "8f", 0.0043, 0.3185, 0.8668], ["O", "8f", 0.0726, 0.2786, 0.1156], ["O", "8f", 0.0879, 0.4867, 0.1221], ["O", "8f", 0.1238, 0.111, 0.9436], ["O", "8f", 0.1692, 0.1153, 0.2977], ["O", "8f", 0.219, 0.1357, 0.7544], ["O", "8f", 0.2494, 0.1357, 0.489]], "relaxed_in": "r²SCAN+U (U = 2.3 eV on Co)", "starting_structure": "a measured one from the Crystallography Open Database"}, "ground_state": {"method": "r²SCAN+U", "program": "our DFT code", "energy_above_hull_meV_per_atom": 0, "magnetic_order": "ferrimagnetic"}, "notes_on_the_results": {"notes": ["The remaining notes are on the crystal's structure and ground state.", "Its opposed Co moments are equal, as in an antiferromagnet, and it counts as ferrimagnetic only because no symmetry relates their sites."]}, "run_times": {"this_property": ["Our DFT code, r²SCAN+U single point with Bader charges (48 atoms, 80 k-points, spin-polarised): 2.6 min on 16 vCPUs (AMD EPYC)."]}}